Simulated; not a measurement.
{"formula": "Li2HfZrRh2Ge2", "space_group": "P-4m2", "property": "spin–orbit splittings at the band edges", "method": {"name": "r²SCAN with spin–orbit coupling", "program": "dft", "known_error": "In our tests on 11 semiconductors with no atom heavier than tellurium, r²SCAN's split-off energies were typically 5% under the measured ones (in Carrier and Wei, arXiv:cond-mat/0403409), while its gaps are usually too narrow, and its spin splittings have had only one test against measurement (Sakano et al., arXiv:1205.3005)."}, "notes": ["The bands, and so the gap, were made self-consistent with spin–orbit coupling, with no atom moved.", "The remaining notes are on the crystal's structure and ground state.", "In an intermetallic compound, boride, carbide or silicide of a transition metal, the gap in r²SCAN can be too wide as well as too narrow."], "values": {"r²SCAN_gap_without_the_coupling_eV": 1.69, "r²SCAN_gap_with_the_coupling_eV": 1.68, "valence_top_at": "R", "conduction_bottom_at": "Z", "valence_spin_splitting_meV": 0, "valence_spin_splitting_coefficient_α_eV_Å": "under 0.05", "conduction_spin_splitting_meV": 0, "conduction_spin_splitting_coefficient_α_eV_Å": "under 0.05"}, "structure": {"cell": {"a": 4.388, "c": 6.208}, "sites": [["Li", "2g", 0, 0.5, 0.249], ["Hf", "1a", 0, 0, 0], ["Zr", "1c", 0.5, 0.5, 0.5], ["Rh", "2g", 0, 0.5, 0.7522], ["Ge", "1b", 0.5, 0.5, 0], ["Ge", "1d", 0, 0, 0.5]], "relaxed_in": "r²SCAN", "starting_structure": "a calculated one from the Open Quantum Materials Database"}, "ground_state": {"method": "r²SCAN", "program": "dft", "energy_above_hull_meV_per_atom": 0, "magnetic_order": "none"}, "notes_on_the_results": {"notes": ["Without the coupling, neither edge is a threefold level that lies clear of the other bands, so no split-off energy is given.", "Spins at the valence edge: the band's two branches lie within 1 meV of each other. Near R they have no splitting that is linear in k, or one with a coefficient under 0.05 eV Å.", "Spins at the conduction edge: the band's two branches lie within 1 meV of each other. Near Z they have no splitting that is linear in k, or one with a coefficient under 0.05 eV Å. The fit gives about 0.027, which is too small to be resolved here."]}, "run_times": {"this_property": ["r²SCAN+SOC single point with band energies (8 atoms, 72 k-points, with a search for the band edges over many further k-points): 29 s on 16 vCPUs (Intel Xeon)."]}}